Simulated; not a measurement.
{"formula": "MgGaAlSe4", "space_group": "I-4", "property": "Seebeck coefficient against doping and temperature", "of": {"carriers": "electrons"}, "method": {"name": "Boltzmann equation at a constant relaxation time, on HSE06's bands with spin–orbit coupling, as our own script fitted them to its levels and r²SCAN's", "program": "The DFT code and BoltzTraP2 26.3.1", "known_error": "In our only tests with gaps over 1 eV in r²SCAN, on three oxides and TiCoSb, whose gaps reach 2.2 eV, it fell short of all 14 measured coefficients, typically by a third."}, "notes": ["BoltzTraP2 interpolated the bands from 237 k-points that symmetry leaves distinct, and misses further points near the edges by about 2 meV.", "Each mass is that of one parabolic band with as many electrons and the same conductivity or Seebeck coefficient.", "The values without an axis are for grains of all orientations side by side.", "While one sign of carrier conducts, the coefficient depends on how the relaxation time changes with energy, and not on its length. The second set of values has scattering in proportion to the density of states, which in doped crystals missed measurements by more, nearly always falling short, and sometimes had the wrong sign.", "Doping only moves the Fermi level in the static crystal's bands, which is crude at 10²¹ per cm³. Phonon drag and polarons are left out, and whether the crystal can be so doped or so heated isn't calculated.", "The remaining notes are on the crystal's structure and ground state.", "The gap in r²SCAN+rVV10 is typically 20 to 30% too narrow, by our tests."], "caution": "Some of these results are doubtful; see the notes after them.", "values": {"net_doping_per_cm3": [1e+18, 1e+19, 1e+20, 1e+21], "seebeck_coefficient_microvolt_per_K": {"300 K": [-304, -129, -49, -42], "600 K": [-404, -218, -114, -82], "900 K": [-502, -313, -182, -115]}, "seebeck_coefficient_with_scattering_by_density_of_states_microvolt_per_K": {"300 K": [-253, -89, 22, 6], "600 K": [-339, -152, -2, 31], "900 K": [-401, -208, -42, 44]}, "seebeck_coefficient_by_axis_microvolt_per_K": {"a": {"300 K": [-305, -130, -47, -46], "600 K": [-405, -218, -114, -89], "900 K": [-505, -316, -186, -123]}, "c": {"300 K": [-302, -126, -53, -30], "600 K": [-402, -216, -114, -59], "900 K": [-496, -307, -172, -88]}}, "conductivity_over_relaxation_time_1e18_per_ohm_m_s": {"300 K": [0.12, 1.1, 8.6, 43], "600 K": [0.11, 1.0, 7.6, 39], "900 K": [0.085, 0.82, 6.4, 36]}, "conductivity_over_relaxation_time_by_axis_1e18_per_ohm_m_s": {"a": {"300 K": [0.13, 1.2, 9.3, 47], "600 K": [0.12, 1.1, 8.3, 44], "900 K": [0.092, 0.89, 7.0, 41]}, "c": {"300 K": [0.1, 0.96, 7.0, 34], "600 K": [0.09, 0.86, 6.3, 30], "900 K": [0.07, 0.67, 5.1, 25]}}, "fermi_level_above_the_conduction_band_bottom_eV": {"300 K": [-0.02, 0.06, 0.28, 0.5], "600 K": [-0.11, 0.03, 0.24, 0.48], "900 K": [-0.23, -0.05, 0.17, 0.44]}, "conductivity_mass_in_electron_masses": {"300 K": [0.24, 0.25, 0.33, 0.66], "600 K": [0.26, 0.27, 0.37, 0.71], "900 K": [0.33, 0.34, 0.44, 0.79]}, "seebeck_mass_in_electron_masses": {"300 K": [0.23, 0.23, 0.35, 1.4], "600 K": [0.25, 0.26, 0.45, 1.4], "900 K": [0.36, 0.38, 0.59, 1.4]}, "highest_power_factor_over_relaxation_time_1e10_W_per_m_K2_s": {"300 K": 8.1, "600 K": 26, "900 K": 47}, "doping_at_that_power_factor_per_cm3": {"300 K": 6e+20, "600 K": 1e+21, "900 K": 1e+21}, "seebeck_coefficient_at_that_power_factor_microvolt_per_K": {"300 K": -52, "600 K": -83, "900 K": -115}, "with_a_coefficient_of_at_least_100_microvolt_per_K": {"highest_power_factor_over_relaxation_time_1e10_W_per_m_K2_s": {"300 K": 1.9, "600 K": 24}, "doping_at_that_power_factor_per_cm3": {"300 K": 9e+18, "600 K": 5e+20}, "seebeck_coefficient_at_that_power_factor_microvolt_per_K": {"300 K": -136, "600 K": -101}}, "gap_of_these_bands_eV": 3.25}, "structure": {"cell": {"a": 5.734, "c": 10.713}, "sites": [["Mg", "2a", 0, 0, 0], ["Ga", "2c", 0, 0.5, 0.25], ["Al", "2b", 0, 0, 0.5], ["Se", "8g", 0.2318, 0.2414, 0.6338]], "relaxed_in": "r²SCAN+rVV10", "starting_structure": "a calculated one from the Open Quantum Materials Database"}, "ground_state": {"method": "r²SCAN+rVV10", "program": "dft", "energy_above_hull_meV_per_atom": 1, "magnetic_order": "none"}, "notes_on_the_results": {"notes": ["The bands are r²SCAN's, corrected by a fit to HSE06's own levels at 42 k-points. Near the edges the fit misses a point that is left out of it by about 2 meV, on average.", "The bands have a gap of 3.25 eV, against a gap of 2.86 eV in r²SCAN with spin–orbit coupling.", "Within 0.3 eV of their bottom, the conduction bands have minima at Γ (one valley).", "The highest power factor is sought among the dopings of 10¹⁷ to 10²¹ per cm³ that give the coefficient the carriers' own sign, and leave the Fermi level within 0.5 eV of the gap. At 900 K it is still rising at one of those limits. At 300 and 600 K its coefficient is under 100 μV/K in size, so the carriers' own conduction of heat would leave a poor thermoelectric."]}, "run_times": {"this_property": ["r²SCAN single point, 2 runs (7 atoms): 10 s (4×4×4 k-mesh) and 15 s (245 k-points) on 4 vCPUs (AMD EPYC).", "r²SCAN single point with band energies, 2 runs (7 atoms, 4×4×4 k-mesh): 8 s (bands at 3 k-points) and 18 s (bands at 62 k-points) on 4 vCPUs (AMD EPYC).", "r²SCAN+SOC single point with band energies, 3 runs (7 atoms, 4×4×4 k-mesh): from 12 s (bands at 39 k-points) to 42 s (bands at 131 k-points) on 16 vCPUs, summing to 70 s.", "r²SCAN+SOC single point with band energies, 2 runs (7 atoms, 4×4×4 k-mesh): 32 s (bands at 6 k-points) and 35 s (bands at 11 k-points) on 4 vCPUs (Intel Xeon).", "Gaussian-process model of a hybrid's correction to the bands, 3 runs: 1 to 2 s each on 4 vCPUs (Intel Xeon), summing to 5 s.", "HSE06+SOC single point with band energies, 2 runs (7 atoms, 3×3×3 k-mesh, light settings): 1.9 min (bands at 16 k-points) and 2.4 min (bands at 20 k-points) on 16 vCPUs (Intel Xeon).", "BoltzTraP2, band interpolation and Boltzmann transport (7 atoms, 14 bands, 237 irreducible k-points): 7 s on 4 vCPUs (Intel Xeon).", "BoltzTraP2, band interpolation and search for valleys (7 atoms, 14 bands, 237 irreducible k-points): 3 s on 4 vCPUs (Intel Xeon).", "Together these used 97 vCPU-minutes."]}}